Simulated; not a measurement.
{"formula": "CdSb", "space_group": "Pbca", "property": "relaxed structure and ground state", "method": {"name": "r²SCAN+D3", "program": "dft", "in_general": "The crystal is relaxed with density functional theory in a plane-wave PAW code, using r²SCAN+D3, with spin. That is r²SCAN, a meta-GGA functional, with the D3(BJ) correction for dispersion forces. DFT starts from a learned potential's guess (PET-MAD or PET-OMat) where that lies near the starting structure, and from the starting structure too where the guess goes far. A few collinear magnetic orders are tried wherever a moment survives, and the relaxation keeps the starting symmetry unless such an order lowers it. All this is at 0 K, for perfectly ordered crystals, without zero-point energy, spin–orbit coupling or a Hubbard U. D3 adds an attraction between pairs of atoms, whose strength goes by their elements and their numbers of neighbours. It is used with Becke–Johnson damping and without its three-body term. D4 has one, but its pair terms differ too, since they depend on charges and have other fitted numbers. In the binding between layers, chains or molecules, that difference outweighed the triples in about half of 38 crystals that we compared. For some elements the pairs' strength can change abruptly with the number of neighbours, which put steps of up to 75 meV per atom in the energies of their measured crystals as we scaled the cells. Such steps turned up with Cr, Mn, Fe, Co, Ni, Ge, Mo, Tc, Ru, Pd, In, Sn, W, Re, Tl and Pb, though seldom with some of them."}, "structure": {"cell": {"a": 6.489, "b": 8.276, "c": 8.571}, "sites": [["Cd", "8c", 0.0457, 0.1207, 0.1335], ["Sb", "8c", 0.1397, 0.574, 0.8967]], "relaxed_in": "r²SCAN+D3", "starting_structure": "a measured one from the Crystallography Open Database", "before_relaxation": {"space_group": "Pbca", "cell": {"a": 6.471, "b": 8.253, "c": 8.526}, "sites": [["Cd", "8c", 0.044, 0.119, 0.128], ["Sb", "8c", 0.136, 0.572, 0.892]]}}, "values": {"volume_Å3_per_atom": 28.77, "density_g_per_cm3": 6.76, "formation_energy_eV_per_atom": -0.086, "band_gap_eV": 0.36, "least_direct_gap_eV": 0.6, "magnetic_order": "none"}, "measured": ["Measured at an unlisted temperature: a = 6.471 Å, b = 8.253 Å and c = 8.526 Å (Wyckoff, Crystal Structures, volume 1, 1963; COD 9008881). The relaxed volume is 1.1% larger. In the measured cell, the relaxed fractional coordinates put every atom within 0.05 Å of its measured place."], "notes_on_the_results": {"notes": ["Relaxed CdSb: space group Pbca, 16 atoms in the primitive cell, 28.77 Å³ per atom, 6.76 g/cm³", "Neighbours: Cd has 4 Sb at 2.81 to 3.10 Å and 1 Cd at 3.10 Å. Sb has 4 Cd at 2.81 to 3.10 Å and 1 Sb at 2.82 Å.", "Formation energy: −0.086 eV per atom, from hcp Cd (space group P6_3/mmc) and rhombohedral Sb (space group R-3m).", "Magnetism: no moments survive from a start with parallel spins.", "Band gap (r²SCAN+D3): 0.36 eV, indirect, from a point near k = (0.43, 0, 0) to a point near k = (0.28, 0.23, 0.13). At their nearest, the two edges' k-points lie 0.25 Å⁻¹ apart. The least direct gap is 0.60 eV, at a point near k = (0.47, 0, 0). Here k is in the reciprocal axes of the conventional cell."]}, "run_times": {"this_calculation": ["r²SCAN+D3 single point, 3 runs (16 atoms): from 26 s (96 k-points) to 1.8 min (128 k-points) on 4 vCPUs (Intel Xeon), summing to 3.1 min.", "r²SCAN+D3 relaxation (16 atoms, 54 k-points, 5 steps): 54 s on 16 vCPUs (AMD EPYC).", "r²SCAN+D3 single point with band energies, 3 runs (16 atoms, 54 k-points): from 12 s (bands at 29 k-points) to 26 s (bands at 40 k-points) on 16 vCPUs (Intel Xeon), summing to 63 s.", "r²SCAN+D3 single point with band energies (16 atoms, 54 k-points, bands at 7 k-points): 25 s on 4 vCPUs (Intel Xeon).", "s-dftd3, D3 dispersion energies at several volumes (16 atoms): 1 s on 4 vCPUs (AMD EPYC).", "Together these used 45 vCPU-minutes."]}}